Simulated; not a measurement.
{"formula": "Fe3OF5", "space_group": "P2_1", "property": "orbital make-up of the electronic states", "method": {"name": "r²SCAN+U (U = 2.5 eV on Fe), with Löwdin's projections of the states", "program": "our DFT code", "known_error": "In our tests on eleven compounds of Cr to Ni, VASP's U, which acts on other orbitals than our DFT code's, gave the d states 1 to 9 points more of the valence edge, in one made the lowest empty state another band's, and moved the d states' centre up by up to 0.4 eV and the anion's p down by up to 0.6 in the five where those were compared, while another choice of orbitals often changes a share by 10 to 60% of itself."}, "notes": ["Our DFT code projects the states on free atoms' orbitals, made orthogonal by Löwdin's method, and our own script averages over energy, so counts and shares are approximate.", "A shell's centre is the mean energy of the middle 80% of its filled states, over all its element's atoms, and its marks are the means around their 10% and 90% points. Its count includes its share of the bonds, so a formally empty shell has one too.", "What a shell has below the lowest energy that is counted, as in the 2s bands of N, O and F, is left out, so its count can be short.", "Energies are from the valence-band top, and states are counted down to −12 eV. A shell may have gaps between its marks, so its centre is a mean and needn't be a level. Weight in a distant band can pull a mark far out, and the centre too.", "The U lowers the filled states of the shell that it acts on and raises the empty ones, so these figures depend on its size.", "The shares of the highest filled and the lowest empty state are means over any states that are degenerate with them. Those within 0.3 eV can differ, since a flatter band nearby can outweigh that state.", "The rest of the states lies in shells that aren't named, such as most elements' outer s, or in no orbital, as between the atoms. Most metals' empty p shells aren't projected on, so their neighbours' counts and shares take in part of that weight.", "The remaining notes are on the crystal's structure and ground state.", "In our tests on five chlorides and bromides, the gap in r²SCAN with a U was up to 1.5 eV too narrow. We have tested no fluoride, whose gap may be several eV too narrow.", "r²SCAN+U can choose the wrong magnetic order, or give one to a crystal that really has none."], "caution": "The crystal's structure or ground state is in some doubt; see the notes after the results.", "values": {"filled_shells": {"Fe 3d": {"electrons_per_atom": 6.0, "centre_eV": -4.37, "lower_mark_eV": -8.2, "upper_mark_eV": -0.8}, "O 2p": {"electrons_per_atom": 5.2, "centre_eV": -3.32, "lower_mark_eV": -6.4, "upper_mark_eV": -1.6}, "F 2p": {"electrons_per_atom": 5.7, "centre_eV": -5.62, "lower_mark_eV": -7.5, "upper_mark_eV": -3.7}}, "shares_within_0.3_eV_of_the_valence_band_top_percent": {"Fe 3d": 94, "F 2p": 3, "O 2p": 2, "the rest": 1}, "shares_within_0.3_eV_of_the_conduction_band_bottom_percent": {"Fe 3d": 88, "O 2p": 7, "F 2p": 3, "the rest": 1}, "shares_of_the_highest_filled_state_percent": {"Fe 3d": 93, "O 2p": 3, "F 2p": 3, "the rest": 1}, "shares_of_the_lowest_empty_state_percent": {"Fe 3d": 94, "F 2p": 4, "O 2p": 1, "the rest": 1}}, "structure": {"cell": {"a": 5.69, "b": 4.686, "c": 7.981, "beta": 91.12}, "sites": [["Fe", "2a", 0.0665, 0, 0.3258], ["Fe", "2a", 0.2566, 0.4903, 0.9852], ["Fe", "2a", 0.4053, 0.9566, 0.6669], ["O", "2a", 0.1977, 0.6705, 0.7548], ["F", "2a", 0.0616, 0.7654, 0.1156], ["F", "2a", 0.1091, 0.1878, 0.5505], ["F", "2a", 0.2892, 0.2666, 0.2276], ["F", "2a", 0.3714, 0.7799, 0.4155], ["F", "2a", 0.443, 0.1649, 0.9014]], "relaxed_in": "r²SCAN+U (U = 2.5 eV on Fe)", "starting_structure": "a calculated one from the Alexandria database"}, "ground_state": {"method": "r²SCAN+U", "program": "our DFT code", "energy_above_hull_meV_per_atom": 44, "magnetic_order": "antiferromagnetic"}, "notes_on_the_results": {"notes": ["The remaining notes are on the crystal's structure and ground state.", "Another structure of this formula, one from the Materials Project in space group C2/m, lies 30 meV per atom below the crystal.", "The electrons with a U may settle in several states, and this is the lowest that a search found in this cell."]}, "run_times": {"this_property": ["Our DFT code, r²SCAN+U single point with density of states (36 atoms, 90 k-points, 480-point k-mesh for the density of states, spin-polarised): 12 min on 16 vCPUs (Intel Xeon)."]}}